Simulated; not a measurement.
{"formula": "AlNbO4", "space_group": "P2/c", "property": "band gap", "method": {"name": "HSE06, without phonons or spin–orbit coupling, but for the values that name the coupling", "program": "dft"}, "notes": ["HSE06's band edges were sought on its k-mesh, at points where the ground state's bands lie at or near their edges, and where its own levels pointed to a narrower gap. So a place that symmetry doesn't fix is usually taken from those bands, and is only rough.", "Coordinates of k are in the reciprocal axes of the conventional cell."], "values": {"band_gap_eV": 4.75, "gap_type": "indirect", "valence_top_at": "Γ", "conduction_bottom_at": "near k = (0.08, 0.01, −0.47)", "least_direct_gap_eV": 4.9, "least_direct_gap_at": "Γ", "band_gap_with_spin_orbit_eV": 4.75}, "structure": {"cell": {"a": 4.542, "b": 5.45, "c": 4.867, "beta": 91.88}, "sites": [["Al", "2e", 0, 0.1572, 0.25], ["Nb", "2f", 0.5, 0.6894, 0.25], ["O", "4g", 0.2227, 0.11, 0.9299], ["O", "4g", 0.2665, 0.3817, 0.4137]], "relaxed_in": "r²SCAN", "starting_structure": "a calculated one from the Alexandria database"}, "ground_state": {"method": "r²SCAN", "program": "dft", "energy_above_hull_meV_per_atom": 15, "band_gap_eV": 3.7, "magnetic_order": "none"}, "notes_on_the_results": {"notes": ["Spin–orbit coupling doesn't change the gap in r²SCAN on this structure, and so is taken not to change HSE06's.", "The remaining notes are on the crystal's structure and ground state.", "The crystal lies 15 meV per atom above another structure of this formula, one from the Materials Project in space group C2/m."], "on_the_method": {"known_error": "In our tests on 35 oxides of early transition metals to which it gave over 4 eV, HSE06's gap was always wider than the measured one, mostly an edge of absorption, by 1.0 eV on average."}}, "run_times": {"this_property": ["HSE06 single point with band energies (12 atoms, 48 k-points, bands at 10 k-points): 14 s on 16 vCPUs (AMD EPYC).", "r²SCAN+SOC single point with band energies (12 atoms, 90 k-points, with a search for the band edges over many further k-points): 10 s on 16 vCPUs (AMD EPYC).", "Together these used 6.4 vCPU-minutes.", "Of these, the runs added for a study of the band edges with spin–orbit coupling (methods run: r²SCAN+SOC) used 2.7 vCPU-minutes.", "A calculation may also rest on runs that weren't added for it."]}}